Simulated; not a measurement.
{"formula": "Mg8Pt2Ge", "space_group": "Immm", "property": "plasma frequency and Fermi velocity", "method": {"name": "r²SCAN", "program": "The DFT code and BoltzTraP2 26.3.1", "known_error": "In our tests on 28 metals, its plasma frequencies missed the measured ones by 13% in the median and were mostly too high, most of all in the magnets Fe and FeSn, at 1.7 and 2.6 times the measured."}, "notes": ["BoltzTraP2 interpolated the bands from 454 irreducible k-points. The sums over the Fermi surface are at 300 K, without spin–orbit coupling. The plasma frequency is Drude's, unscreened. All electrons are taken to have one mean free path λ, which isn't calculated. Correlations that make electrons heavier are left out."], "values": {"plasma_frequency_eV": 4.85, "rms_fermi_velocity_1e5_m_per_s": 6.93, "resistivity_times_mean_free_path_1e-16_ohm_m2": 15.6, "lowest_plasma_frequency_eV": 4.36, "highest_plasma_frequency_eV": 5.48, "resistivity_times_mean_free_path_along_best_axis_1e-16_ohm_m2": 12.1, "resistivity_times_mean_free_path_along_worst_axis_1e-16_ohm_m2": 18.9}, "structure": {"cell": {"a": 4.487, "b": 6.63, "c": 13.753}, "sites": [["Mg", "4g", 0, 0.2904, 0], ["Mg", "4i", 0, 0, 0.1704], ["Mg", "8l", 0, 0.2277, 0.3425], ["Pt", "4j", 0.5, 0, 0.3209], ["Ge", "2b", 0, 0.5, 0.5]], "relaxed_in": "r²SCAN", "starting_structure": "a calculated one from the Alexandria database"}, "ground_state": {"method": "r²SCAN", "program": "dft", "energy_above_hull_meV_per_atom": 67, "magnetic_order": "none"}, "notes_on_the_results": {"notes": ["The plasma frequency is 5.48 eV along a, 4.64 along b and 4.36 along c, with a root mean square of 4.85. On their own k-mesh, these sums have 0.35 states per eV and atom at the Fermi level.", "The resistivity times λ is 12.1 × 10⁻¹⁶ Ω m² along a, 17.7 along b and 18.9 along c, with a harmonic mean of 15.6.", "The remaining notes are on the crystal's structure and ground state.", "Another structure of this formula, one from Alexandria in space group C2/m, lies 13 meV per atom below the crystal."]}, "run_times": {"this_property": ["r²SCAN single point with band energies, 5 runs (11 atoms, 240 k-points): from 7 s (bands at 77 k-points) to 21 s (bands at 320 k-points) on 16 vCPUs, summing to 69 s.", "BoltzTraP2, band interpolation and Boltzmann transport, 3 runs (11 atoms, 4 bands): from 7 s (77 irreducible k-points) to 8 s (171 irreducible k-points) on 4 vCPUs (Intel Xeon), summing to 22 s.", "Together these used 20 vCPU-minutes."]}}